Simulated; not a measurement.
{"material": "amorphous La₀.₇Ta₀.₃O₁.₈ on Ge", "family": "amorphous insulators on silicon, germanium and other cubic channels", "design": {"channel": "Ge", "host": "La", "guest": "Ta", "share": 0.3, "nitrogen": 0}, "what": "one periodic stack of amorphous La₀.₇Ta₀.₃O₁.₈ and Ge(001), with two interfaces", "formula": "La28Ta12Ge88O88", "method": "A stack is periodic, with two abrupt interfaces on Ge(001), and has no native oxide, interlayer, hydrogen or fixed charge. The insulator has just enough extra anions to take the electrons of the faces' cut bonds. The insulator was melted and quenched between the faces by the learned potential PET-MAD, with every mass set to 25 u, under restraints that keep the channel whole, its back bonds free of anions, the anions apart and the film unpolarised. Then r²SCAN relaxed it for up to about eight steps at one k-point, with the channel's inner planes held, and lined up the two sides by the potentials at their atoms. The insulator's edges are medians over 6 cells of the glass alone, which PET-MAD quenched and r²SCAN relaxed. They are from PBE0 with 1/ε∞ of exact exchange, in one snapshot of PET-MAD's zero-point and 300 K vibrations. The channel's edges are HSE06's at r²SCAN's lattice, with the valence edge raised as spin–orbit coupling raises r²SCAN's. The code is our DFT code, but for the channel's lattice and spin–orbit shift and the glass's ε∞, which are VASP's.", "check_against_measurements": {"summary": "This method failed its check, against internal photoemission from one group on 12 channels and photoemission from seven groups on silicon. Between channels, a change in the insulator's conduction edge over the channel's valence edge was 0.68 eV off (root mean square), where 0.5 was allowed and predicting no change gives 0.70. A change of insulator was 0.69 eV off for electrons, against 0.64, and 0.87 for holes, against 0.92. Without silica, both were about twice as far off as predicting no change. Against internal photoemission, the conduction edges of insulators other than silica lay 0.5 eV too low on silicon, on average, and 0.5 eV too high on germanium. Barriers for holes were 0.7 eV too high on average, and Al₂O₃'s and HfO₂'s on silicon 0.9 to 2.3 eV too high. Nine of the alloy channels weren't compared, SiGe among them. The channel's gap, which the barrier for electrons subtracts, is unchecked, as are the density, the permittivity and the bonds.", "properties": {}}, "caveats": ["The potential feels no long-range field, and it sets where the ions near the interface end up, and so the interface's dipole. Melting eight pairs again in r²SCAN moved their mean barriers by up to 0.7 eV, and the standard errors leave that out.", "A stack has a gap if r²SCAN gives it over 0.3 eV at its one k-point. The others are averaged in, and the mean is unsound if they are the majority.", "By our own rule, a cell is partly crystallised if its cations' strongest Bragg peak is over half a perfect crystal's. Glassy ones have 0.15 to 0.4 of it, and some lie between.", "The hybrid's gaps of these glasses can miss those of real films by about 2 eV either way. Silica's is 9.9 eV against a measured 8.9 (Afanas'ev and Stesmans, 2000)."], "against_photoemission": "This very pair wasn't compared. In the check's Hf₂La₂O₇ on Ge, the insulator's conduction edge over the channel's valence edge is 0.71 eV above one group's measured value, and the barrier for holes is 0.65 eV below what follows from that group's gap of the insulator. This design may miss by another amount.", "this_stack": {"electron_barrier_ev": 2.708, "hole_barrier_ev": 2.344, "r2scan_gap_at_one_k_point_ev": 0.75}, "mean_of_all_stacks": {"electron_barrier_ev": 2.734, "hole_barrier_ev": 2.319, "percent_with_a_gap": 80.0}, "partly_crystallised": false, "strongest_bragg_peak_of_the_cations": 0.264, "mean_atom_of_the_channel_faces": {"bonds_to_insulator_anions": 2.0, "bonds_to_insulator_cations": 0.0, "bonds_along_the_face": 0.0, "share_with_under_four_bonds": 0.0}, "largest_force_left_ev_angstrom": 0.229, "quench_ps": 13.8, "structure_from_learned_potential": {"lattice_angstrom": [[11.361, 0.0, 0.0], [0.0, 11.361, 0.0], [0.0, 0.0, 32.455]], "sites_fractional": [["Ge", 0.9574, 0.9132, 0.4429], ["Ge", 0.3094, 0.3027, 0.448], ["Ge", 0.9625, 0.4956, 0.4396], ["Ge", 0.2675, 0.763, 0.4395], ["Ge", 0.4732, 0.9813, 0.44], ["Ge", 0.7755, 0.2545, 0.4389], ["Ge", 0.5248, 0.5071, 0.431], ["Ge", 0.7274, 0.72, 0.426], ["Ge", 0.1346, 0.3859, 0.4053], ["Ge", 0.3701, 0.1335, 0.3988], ["Ge", 0.1226, 0.8618, 0.3949], ["Ge", 0.3779, 0.6254, 0.3946], ["Ge", 0.6362, 0.3635, 0.3922], ["Ge", 0.8812, 0.0988, 0.4002], ["Ge", 0.6131, 0.876, 0.3936], ["Ge", 0.8685, 0.6123, 0.3854], ["Ge", 0.0069, 0.2468, 0.357], ["Ge", 0.2451, 0.0033, 0.353], ["Ge", 0.9993, 0.746, 0.3487], ["Ge", 0.2477, 0.4999, 0.3529], ["Ge", 0.4984, 0.2446, 0.3513], ["Ge", 0.7474, 0.9981, 0.3516], ["Ge", 0.4971, 0.7491, 0.3494], ["Ge", 0.7438, 0.49, 0.3458], ["Ge", 0.125, 0.125, 0.3063], ["Ge", 0.375, 0.375, 0.3063], ["Ge", 0.125, 0.625, 0.3063], ["Ge", 0.375, 0.875, 0.3063], ["Ge", 0.625, 0.125, 0.3063], ["Ge", 0.875, 0.375, 0.3063], ["Ge", 0.625, 0.625, 0.3063], ["Ge", 0.875, 0.875, 0.3063], ["Ge", 0.0, 0.0, 0.2625], ["Ge", 0.25, 0.25, 0.2625], ["Ge", 0.0, 0.5, 0.2625], ["Ge", 0.25, 0.75, 0.2625], ["Ge", 0.5, 0.0, 0.2625], ["Ge", 0.75, 0.25, 0.2625], ["Ge", 0.5, 0.5, 0.2625], ["Ge", 0.75, 0.75, 0.2625], ["Ge", 0.125, 0.375, 0.2188], ["Ge", 0.375, 0.125, 0.2188], ["Ge", 0.125, 0.875, 0.2188], ["Ge", 0.375, 0.625, 0.2188], ["Ge", 0.625, 0.375, 0.2188], ["Ge", 0.875, 0.125, 0.2188], ["Ge", 0.625, 0.875, 0.2188], ["Ge", 0.875, 0.625, 0.2188], ["Ge", 0.0, 0.25, 0.175], ["Ge", 0.25, 0.0, 0.175], ["Ge", 0.0, 0.75, 0.175], ["Ge", 0.25, 0.5, 0.175], ["Ge", 0.5, 0.25, 0.175], ["Ge", 0.75, 0.0, 0.175], ["Ge", 0.5, 0.75, 0.175], ["Ge", 0.75, 0.5, 0.175], ["Ge", 0.125, 0.125, 0.1313], ["Ge", 0.375, 0.375, 0.1313], ["Ge", 0.125, 0.625, 0.1313], ["Ge", 0.375, 0.875, 0.1313], ["Ge", 0.625, 0.125, 0.1313], ["Ge", 0.875, 0.375, 0.1313], ["Ge", 0.625, 0.625, 0.1313], ["Ge", 0.875, 0.875, 0.1313], ["Ge", 0.0033, 0.0021, 0.086], ["Ge", 0.2468, 0.2492, 0.0866], ["Ge", 0.0041, 0.4982, 0.0871], ["Ge", 0.2554, 0.7442, 0.0855], ["Ge", 0.4989, 0.0044, 0.0878], ["Ge", 0.7482, 0.2518, 0.0843], ["Ge", 0.5064, 0.4981, 0.0851], ["Ge", 0.7461, 0.753, 0.0874], ["Ge", 0.1286, 0.3753, 0.0408], ["Ge", 0.3716, 0.1238, 0.0437], ["Ge", 0.1323, 0.8754, 0.0435], ["Ge", 0.3869, 0.622, 0.0394], ["Ge", 0.6246, 0.3755, 0.0368], ["Ge", 0.8835, 0.1331, 0.0407], ["Ge", 0.6278, 0.8878, 0.0438], ["Ge", 0.8718, 0.6226, 0.0471], ["Ge", 0.9865, 0.2755, 0.9941], ["Ge", 0.2691, 0.9829, 0.9974], ["Ge", 0.9853, 0.7606, 0.0064], ["Ge", 0.2808, 0.4716, 0.9976], ["Ge", 0.4806, 0.2524, 0.9972], ["Ge", 0.7768, 0.9913, 0.9984], ["Ge", 0.4922, 0.7798, 0.999], ["Ge", 0.7725, 0.4956, 0.9972], ["Ta", 0.6574, 0.3141, 0.7151], ["O", 0.331, 0.9383, 0.7386], ["Ta", 0.1505, 0.4805, 0.828], ["O", 0.0398, 0.0444, 0.7584], ["O", 0.6414, 0.0877, 0.5547], ["O", 0.5307, 0.7193, 0.5907], ["Ta", 0.3595, 0.0374, 0.6155], ["Ta", 0.1273, 0.4621, 0.7276], ["O", 0.1287, 0.8081, 0.7026], ["O", 0.7569, 0.0266, 0.9455], ["O", 0.0977, 0.3545, 0.8653], ["O", 0.035, 0.8829, 0.6067], ["O", 0.3388, 0.952, 0.5613], ["O", 0.1725, 0.572, 0.7773], ["O", 0.2929, 0.9045, 0.642], ["La", 0.9609, 0.7468, 0.6718], ["O", 0.5337, 0.157, 0.9596], ["O", 0.2181, 0.667, 0.5771], ["Ta", 0.8521, 0.6985, 0.5213], ["O", 0.028, 0.7146, 0.9565], ["O", 0.5748, 0.7873, 0.9527], ["La", 0.1658, 0.1651, 0.8992], ["O", 0.8123, 0.8377, 0.7092], ["O", 0.3002, 0.4114, 0.8234], ["O", 0.6984, 0.8781, 0.8835], ["O", 0.7978, 0.575, 0.7745], ["O", 0.2641, 0.8101, 0.8161], ["La", 0.6861, 0.1752, 0.6193], ["Ta", 0.0981, 0.1869, 0.7822], ["La", 0.8283, 0.0215, 0.7328], ["O", 0.3682, 0.197, 0.5848], ["La", 0.8355, 0.3743, 0.7939], ["O", 0.7691, 0.5866, 0.5508], ["O", 0.7731, 0.5692, 0.9497], ["Ta", 0.5096, 0.2145, 0.8416], ["La", 0.8309, 0.3864, 0.536], ["O", 0.6784, 0.3574, 0.6564], ["O", 0.888, 0.3601, 0.4537], ["La", 0.3329, 0.3414, 0.6585], ["O", 0.7362, 0.2235, 0.4906], ["O", 0.6328, 0.1026, 0.8568], ["O", 0.3663, 0.3482, 0.9743], ["O", 0.993, 0.7042, 0.5475], ["La", 0.6632, 0.6745, 0.7211], ["Ta", 0.4113, 0.7636, 0.8315], ["O", 0.8375, 0.9781, 0.822], ["O", 0.5293, 0.5019, 0.9243], ["O", 0.6328, 0.6137, 0.454], ["O", 0.8292, 0.3337, 0.7216], ["O", 0.7154, 0.7632, 0.808], ["O", 0.8849, 0.3924, 0.9806], ["O", 0.3959, 0.2022, 0.8822], ["O", 0.3606, 0.1233, 0.6682], ["O", 0.6102, 0.4763, 0.7305], ["La", 0.5471, 0.8936, 0.5524], ["O", 0.672, 0.1426, 0.6969], ["O", 0.106, 0.3562, 0.6844], ["O", 0.4324, 0.1914, 0.7932], ["O", 0.0759, 0.8073, 0.8809], ["Ta", 0.109, 0.541, 0.5799], ["O", 0.4101, 0.6906, 0.8826], ["O", 0.9691, 0.0435, 0.6721], ["La", 0.9008, 0.8542, 0.9122], ["O", 0.2004, 0.4194, 0.6018], ["Ta", 0.6845, 0.9186, 0.8236], ["Ta", 0.0009, 0.0386, 0.6144], ["O", 0.0726, 0.3663, 0.7751], ["O", 0.6402, 0.9805, 0.7709], ["O", 0.023, 0.2535, 0.9419], ["La", 0.3752, 0.4357, 0.8981], ["O", 0.7628, 0.8371, 0.535], ["O", 0.2368, 0.5331, 0.9504], ["O", 0.16, 0.1083, 0.6195], ["O", 0.0022, 0.5714, 0.6208], ["O", 0.5182, 0.9984, 0.6163], ["O", 0.1906, 0.5803, 0.8707], ["O", 0.4658, 0.7146, 0.6972], ["O", 0.0142, 0.5645, 0.7085], ["O", 0.2129, 0.1955, 0.7413], ["O", 0.2932, 0.2448, 0.4977], ["O", 0.8396, 0.67, 0.874], ["O", 0.6305, 0.3509, 0.5635], ["La", 0.4447, 0.4229, 0.7704], ["O", 0.8403, 0.7942, 0.4591], ["La", 0.4741, 0.0801, 0.733], ["O", 0.8812, 0.8718, 0.9873], ["O", 0.8259, 0.3529, 0.871], ["La", 0.8451, 0.1521, 0.8722], ["La", 0.1805, 0.017, 0.6978], ["O", 0.9342, 0.2, 0.8063], ["La", 0.3775, 0.7038, 0.6325], ["O", 0.4796, 0.292, 0.7131], ["La", 0.6243, 0.5265, 0.6103], ["La", 0.8293, 0.039, 0.529], ["La", 0.1736, 0.2442, 0.5595], ["La", 0.5168, 0.2246, 0.5247], ["O", 0.1738, 0.1175, 0.8264], ["O", 0.4389, 0.498, 0.6322], ["O", 0.0001, 0.9375, 0.4937], ["O", 0.5044, 0.8979, 0.8389], ["La", 0.5591, 0.9912, 0.9214], ["O", 0.4563, 0.6598, 0.7906], ["O", 0.7675, 0.6006, 0.6634], ["O", 0.8345, 0.0417, 0.6011], ["O", 0.5331, 0.0303, 0.486], ["O", 0.1948, 0.7256, 0.4842], ["O", 0.9699, 0.7718, 0.792], ["Ta", 0.8708, 0.6656, 0.815], ["La", 0.1601, 0.8434, 0.5411], ["La", 0.6355, 0.6477, 0.9041], ["O", 0.6554, 0.2748, 0.7739], ["O", 0.3709, 0.8717, 0.4582], ["La", 0.9434, 0.4678, 0.9056], ["O", 0.0488, 0.4361, 0.5397], ["O", 0.3718, 0.8701, 0.9771], ["La", 0.2917, 0.7404, 0.7377], ["O", 0.9707, 0.5307, 0.8291], ["O", 0.9052, 0.5727, 0.4831], ["O", 0.0023, 0.0364, 0.8855], ["O", 0.0144, 0.1073, 0.5567], ["O", 0.4428, 0.3959, 0.462], ["La", 0.2112, 0.728, 0.9213], ["O", 0.2891, 0.4869, 0.7138], ["La", 0.078, 0.9198, 0.8233], ["O", 0.8605, 0.3083, 0.5989], ["O", 0.2188, 0.0284, 0.9493], ["O", 0.5337, 0.3743, 0.8423], ["La", 0.8965, 0.4202, 0.66]]}, "structure_after_r2scan": {"lattice_angstrom": [[11.361, 0.0, 0.0], [0.0, 11.361, 0.0], [0.0, 0.0, 32.455]], "sites_fractional": [["Ge", 0.9593, 0.9171, 0.4447], ["Ge", 0.3066, 0.3055, 0.4451], ["Ge", 0.9552, 0.4924, 0.4391], ["Ge", 0.2687, 0.7668, 0.4413], ["Ge", 0.4792, 0.9803, 0.4375], ["Ge", 0.7728, 0.2551, 0.4388], ["Ge", 0.5239, 0.5107, 0.4299], ["Ge", 0.7282, 0.725, 0.4253], ["Ge", 0.1336, 0.3907, 0.4046], ["Ge", 0.3728, 0.1348, 0.3983], ["Ge", 0.1227, 0.8614, 0.3963], ["Ge", 0.3751, 0.6284, 0.3951], ["Ge", 0.6367, 0.3661, 0.3923], ["Ge", 0.8776, 0.099, 0.4011], ["Ge", 0.6146, 0.8765, 0.3913], ["Ge", 0.868, 0.6138, 0.3856], ["Ge", 0.0053, 0.2463, 0.3571], ["Ge", 0.2446, 0.004, 0.3531], ["Ge", 0.0002, 0.7471, 0.3487], ["Ge", 0.2484, 0.5017, 0.3519], ["Ge", 0.4994, 0.2463, 0.3506], ["Ge", 0.7492, 0.9992, 0.3505], ["Ge", 0.4962, 0.7483, 0.3487], ["Ge", 0.7445, 0.4912, 0.3454], ["Ge", 0.125, 0.125, 0.3063], ["Ge", 0.375, 0.375, 0.3063], ["Ge", 0.125, 0.625, 0.3063], ["Ge", 0.375, 0.875, 0.3063], ["Ge", 0.625, 0.125, 0.3063], ["Ge", 0.875, 0.375, 0.3063], ["Ge", 0.625, 0.625, 0.3063], ["Ge", 0.875, 0.875, 0.3063], ["Ge", 0.0, 0.0, 0.2625], ["Ge", 0.25, 0.25, 0.2625], ["Ge", 0.0, 0.5, 0.2625], ["Ge", 0.25, 0.75, 0.2625], ["Ge", 0.5, 0.0, 0.2625], ["Ge", 0.75, 0.25, 0.2625], ["Ge", 0.5, 0.5, 0.2625], ["Ge", 0.75, 0.75, 0.2625], ["Ge", 0.125, 0.375, 0.2188], ["Ge", 0.375, 0.125, 0.2188], ["Ge", 0.125, 0.875, 0.2188], ["Ge", 0.375, 0.625, 0.2188], ["Ge", 0.625, 0.375, 0.2188], ["Ge", 0.875, 0.125, 0.2188], ["Ge", 0.625, 0.875, 0.2188], ["Ge", 0.875, 0.625, 0.2188], ["Ge", 0.0, 0.25, 0.175], ["Ge", 0.25, 0.0, 0.175], ["Ge", 0.0, 0.75, 0.175], ["Ge", 0.25, 0.5, 0.175], ["Ge", 0.5, 0.25, 0.175], ["Ge", 0.75, 0.0, 0.175], ["Ge", 0.5, 0.75, 0.175], ["Ge", 0.75, 0.5, 0.175], ["Ge", 0.125, 0.125, 0.1313], ["Ge", 0.375, 0.375, 0.1313], ["Ge", 0.125, 0.625, 0.1313], ["Ge", 0.375, 0.875, 0.1313], ["Ge", 0.625, 0.125, 0.1313], ["Ge", 0.875, 0.375, 0.1313], ["Ge", 0.625, 0.625, 0.1313], ["Ge", 0.875, 0.875, 0.1313], ["Ge", 0.0011, 0.0045, 0.087], ["Ge", 0.2451, 0.2505, 0.0874], ["Ge", 0.004, 0.499, 0.0878], ["Ge", 0.2538, 0.7469, 0.0856], ["Ge", 0.4988, 0.0032, 0.0887], ["Ge", 0.7491, 0.2535, 0.0854], ["Ge", 0.5043, 0.5015, 0.0855], ["Ge", 0.7453, 0.7532, 0.0879], ["Ge", 0.1293, 0.3786, 0.041], ["Ge", 0.3706, 0.1241, 0.046], ["Ge", 0.1301, 0.8807, 0.0446], ["Ge", 0.3853, 0.6266, 0.0387], ["Ge", 0.6281, 0.3803, 0.0389], ["Ge", 0.8822, 0.1352, 0.0415], ["Ge", 0.6259, 0.8869, 0.0439], ["Ge", 0.8741, 0.6253, 0.048], ["Ge", 0.9843, 0.2815, 0.9953], ["Ge", 0.2632, 0.9914, 0.9984], ["Ge", 0.9868, 0.7637, 0.0078], ["Ge", 0.2845, 0.4713, 0.9972], ["Ge", 0.4867, 0.252, 0.0028], ["Ge", 0.775, 0.9907, 0.0009], ["Ge", 0.4845, 0.7903, 0.9978], ["Ge", 0.774, 0.5017, 0.9982], ["Ta", 0.617, 0.3037, 0.7136], ["O", 0.2935, 0.933, 0.736], ["Ta", 0.1279, 0.4623, 0.8298], ["O", 0.0177, 0.0297, 0.7538], ["O", 0.6159, 0.0824, 0.5532], ["O", 0.5075, 0.714, 0.5896], ["Ta", 0.3384, 0.042, 0.6105], ["Ta", 0.1073, 0.4657, 0.7283], ["O", 0.1111, 0.7944, 0.6963], ["O", 0.75, 0.0241, 0.9494], ["O", 0.0623, 0.3324, 0.8621], ["O", 0.0052, 0.9128, 0.5978], ["O", 0.3258, 0.9616, 0.5542], ["O", 0.1746, 0.5578, 0.7805], ["O", 0.2591, 0.9048, 0.6308], ["La", 0.929, 0.7374, 0.6748], ["O", 0.5366, 0.1593, 0.9647], ["O", 0.1969, 0.6653, 0.5808], ["Ta", 0.8391, 0.6845, 0.5225], ["O", 0.0329, 0.7181, 0.9589], ["O", 0.5574, 0.7972, 0.9501], ["La", 0.1474, 0.1616, 0.8968], ["O", 0.7875, 0.8375, 0.7116], ["O", 0.2851, 0.4132, 0.8355], ["O", 0.7153, 0.8936, 0.8826], ["O", 0.7766, 0.5812, 0.772], ["O", 0.2626, 0.801, 0.8163], ["La", 0.6533, 0.1671, 0.6186], ["Ta", 0.0766, 0.1766, 0.7747], ["La", 0.7972, 0.0295, 0.7339], ["O", 0.3557, 0.201, 0.5824], ["La", 0.7756, 0.3827, 0.792], ["O", 0.7611, 0.5687, 0.5514], ["O", 0.7715, 0.5824, 0.9525], ["Ta", 0.5198, 0.2122, 0.8283], ["La", 0.8249, 0.3584, 0.5421], ["O", 0.634, 0.355, 0.6587], ["O", 0.887, 0.3565, 0.4541], ["La", 0.3053, 0.3412, 0.6569], ["O", 0.7259, 0.2211, 0.4894], ["O", 0.6313, 0.0863, 0.8489], ["O", 0.3792, 0.3513, 0.9794], ["O", 0.9787, 0.6929, 0.5503], ["La", 0.6355, 0.6761, 0.7248], ["Ta", 0.4079, 0.7455, 0.831], ["O", 0.8204, 0.9753, 0.8089], ["O", 0.5576, 0.4957, 0.9197], ["O", 0.6291, 0.621, 0.4531], ["O", 0.7881, 0.3151, 0.7225], ["O", 0.7013, 0.7518, 0.8148], ["O", 0.88, 0.3941, 0.9805], ["O", 0.4375, 0.1946, 0.8803], ["O", 0.334, 0.1183, 0.6645], ["O", 0.5924, 0.4528, 0.7437], ["La", 0.5246, 0.8862, 0.5507], ["O", 0.6274, 0.135, 0.6959], ["O", 0.0771, 0.3578, 0.6868], ["O", 0.3948, 0.1908, 0.794], ["O", 0.0793, 0.8208, 0.8817], ["Ta", 0.083, 0.5436, 0.582], ["O", 0.3943, 0.653, 0.8776], ["O", 0.9418, 0.0646, 0.6668], ["La", 0.9017, 0.8603, 0.9135], ["O", 0.1785, 0.4197, 0.6016], ["Ta", 0.6708, 0.9152, 0.8222], ["Ta", 0.9682, 0.0659, 0.6091], ["O", 0.0846, 0.3574, 0.7751], ["O", 0.6007, 0.9565, 0.771], ["O", 0.0292, 0.257, 0.9449], ["La", 0.4063, 0.4073, 0.8991], ["O", 0.7447, 0.8195, 0.5338], ["O", 0.2482, 0.519, 0.9479], ["O", 0.1364, 0.1193, 0.6106], ["O", 0.9805, 0.5658, 0.625], ["O", 0.4936, 0.9925, 0.6145], ["O", 0.1196, 0.5654, 0.8745], ["O", 0.4426, 0.7131, 0.6982], ["O", 0.9835, 0.5636, 0.7148], ["O", 0.1922, 0.1779, 0.7338], ["O", 0.2831, 0.2506, 0.4947], ["O", 0.8401, 0.6616, 0.8747], ["O", 0.6152, 0.3393, 0.5643], ["La", 0.4014, 0.4324, 0.7719], ["O", 0.8379, 0.805, 0.4584], ["La", 0.4312, 0.0782, 0.7331], ["O", 0.8805, 0.8728, 0.9901], ["O", 0.798, 0.3452, 0.8664], ["La", 0.8413, 0.1494, 0.8568], ["La", 0.1491, 0.0048, 0.6899], ["O", 0.9098, 0.2083, 0.792], ["La", 0.3555, 0.7008, 0.6335], ["O", 0.4417, 0.2948, 0.7157], ["La", 0.6023, 0.523, 0.6085], ["La", 0.8004, 0.0282, 0.5248], ["La", 0.1556, 0.2546, 0.5545], ["La", 0.503, 0.2221, 0.522], ["O", 0.1462, 0.1134, 0.8213], ["O", 0.4178, 0.4975, 0.6315], ["O", 0.9949, 0.9446, 0.496], ["O", 0.502, 0.872, 0.8485], ["La", 0.5608, 0.014, 0.9168], ["O", 0.4505, 0.6538, 0.7861], ["O", 0.7391, 0.5955, 0.6673], ["O", 0.8024, 0.045, 0.596], ["O", 0.546, 0.0242, 0.4829], ["O", 0.2007, 0.7352, 0.4873], ["O", 0.965, 0.7599, 0.7931], ["Ta", 0.8581, 0.6589, 0.8145], ["La", 0.148, 0.846, 0.5461], ["La", 0.6351, 0.6609, 0.9036], ["O", 0.6264, 0.2258, 0.7768], ["O", 0.3807, 0.8695, 0.4564], ["La", 0.9201, 0.4622, 0.9013], ["O", 0.0268, 0.436, 0.5411], ["O", 0.3583, 0.8738, 0.9799], ["La", 0.2694, 0.735, 0.7378], ["O", 0.9438, 0.5126, 0.8228], ["O", 0.8967, 0.5762, 0.4804], ["O", 0.9878, 0.0381, 0.8838], ["O", 0.9656, 0.1559, 0.5531], ["O", 0.4375, 0.3994, 0.4599], ["La", 0.2026, 0.7057, 0.9167], ["O", 0.2617, 0.5006, 0.7084], ["La", 0.0772, 0.9106, 0.8191], ["O", 0.8337, 0.3025, 0.6081], ["O", 0.2165, 0.0486, 0.952], ["O", 0.5295, 0.3764, 0.8326], ["La", 0.8685, 0.4168, 0.6659]]}, "definitions": "The barrier for holes is the channel's valence edge less the insulator's, and that for electrons is the insulator's conduction edge less the channel's. By our own rule, the glass's valence edge passes over one filled level for every 20 anions, which in oxides usually puts it 0.2 to 0.7 eV under the highest, and with nitrogen can put it further. Its conduction edge passes over up to as many empty levels that are spread over fewer than ten atoms.", "run_times": ["r²SCAN and HSE06 on the channel's crystal in our DFT code (8 atoms): 44 s on 16 vCPUs (Intel Xeon).", "melt, quench and vibrations of the glass with PET-MAD, 6 runs (95 atoms): 2,157 to 3,503 s each on 4 vCPUs (AMD EPYC).", "r²SCAN relaxation of the glass in our DFT code, 6 runs (95 atoms): 153 to 1,189 s each on 16 vCPUs (AMD EPYC, Intel Xeon).", "levels of the glass in our DFT code, once with HSE06 and twice with dielectric-dependent PBE0, 6 runs (95 atoms): 379 to 467 s each on 16 vCPUs (AMD EPYC, Intel Xeon).", "melt and quench of the insulator on the channel with PET-MAD, 10 runs (216 atoms): 802 to 1,340 s each on 16 vCPUs (AMD EPYC).", "r²SCAN relaxation of the stack in our DFT code, 10 runs (216 atoms): 286 to 861 s each on 16 vCPUs (AMD EPYC, Intel Xeon)."]}